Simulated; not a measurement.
{"formula": "Rb2Ag2GeS4", "space_group": "C2/c", "property": "relaxed structure and formation energy", "method": {"name": "r²SCAN+rVV10", "program": "dft", "known_error": "On compounds with a large volume per atom in our tests, it missed measured formation enthalpies by 0.06 eV per atom and volumes by 1.7% on average. Its competing phases and elements may have used any of our builds. Put on one zero, their energies agreed within 0.13 meV per atom in nine of ten, but about one magnetic run in fifty ended in another state."}, "notes": ["A learned potential took the relaxation's first steps, and DFT finished it. No distortion of lower symmetry was looked for, except any that an order of spins or orbitals brings, so the crystal may be unstable against one.", "The hull is built from a list of measured and predicted phases of these elements, in the same method. Most of those were relaxed by a learned potential and then loosely by DFT, which in a few left the potential's cell as it was.", "In our tests the cohesive energies of 22 transition metals missed by 0.4 eV per atom on average, and a compound carries its elements' errors in proportion.", "A label such as Rb1 counts that element's sites, in the structure's order.", "The formation energy is relative to bcc Rb, fcc Ag, diamond Ge and orthorhombic S₈.", "r²SCAN+rVV10 puts Cu's and Ag's filled d levels too high, so such a compound's gap is typically 0.6 to 1.1 eV too narrow, and can close."], "values": {"formation_energy_eV_per_atom": -0.799, "energy_above_hull_meV_per_atom": 0, "cohesive_energy_eV_per_atom": 3.51, "band_gap_eV": 2.36, "gap_is_direct": false, "least_direct_gap_eV": 2.45, "density_g_per_cm3": 4.22, "volume_Å3_per_atom": 25.68, "magnetic_order": "none", "dimensions_of_bonding": 3, "is_polar": false, "nearest_neighbours_Å": {"Ge–S": 2.23, "Ag–S": 2.37, "Rb–S": 3.33}, "neighbours": {"Rb1": "8 S (6 at 3.34 to 3.46 and 2 at 4.00 Å), 2 Ag at 3.72 Å and 2 Ge at 3.96 Å [distorted RbS₈ cube; 2 more S at 4.74 Å]", "Rb2": "8 S (6 at 3.33 to 3.41 and 2 at 4.08 Å), 2 Ag at 3.72 Å and 3 Ge (2 at 3.96 and 1 at 4.06 Å) [2 more S at 4.71 Å]", "Ag1": "2 S at 2.37 Å (176° apart) [4 more S at 3.53 to 3.55 Å]", "Ag2": "4 S (2 at 2.46 and 2 at 2.89 Å, the nearest two 150° apart) [AgS₄, with angles of 79, 97, 105 and 150°]", "Ge": "4 S (2 at 2.23 and 2 at 2.24 Å) [GeS₄ tetrahedron, angles 105 to 114°]", "S1": "1 Ge at 2.23 Å, 1 Ag at 2.37 Å (Ge–S–Ag 97°) and 4 Rb (3 at 3.33 to 3.41 and 1 at 4.08 Å)", "S2": "1 Ge at 2.24 Å, 2 Ag at 2.46 and 2.89 Å and 4 Rb (3 at 3.39 to 3.46 and 1 at 4.00 Å)"}, "shortest_distances_of_other_pairs_Å": {"Ag–Ag": 3.26, "Ag–Ge": 3.44}, "lowest_mixture_of_other_formulas": [{"formula": "Rb2GeS3", "space_group": "C2/m", "share_of_atoms": 0.593, "formation_energy_eV_per_atom": -1.125, "structure_is_from": "the Materials Project"}, {"formula": "RbAg5S3", "space_group": "P-62c", "share_of_atoms": 0.222, "formation_energy_eV_per_atom": -0.38, "structure_is_from": "the Materials Project"}, {"formula": "Ag8GeS6", "space_group": "Pna2_1", "share_of_atoms": 0.185, "formation_energy_eV_per_atom": -0.216, "structure_is_from": "the Materials Project"}], "energy_above_that_mixture_meV_per_atom": -8}, "measured": ["Measured at 296 K: a = 7.477 Å, b = 22.112 Å, c = 6.296 Å and β = 115.66° (Zhang et al., Inorganic Chemistry, 2013; COD 4336650). The relaxed volume is 1.5% smaller. In the measured cell, the relaxed fractional coordinates put every atom within 0.12 Å of its measured place.", "Measured on Rb2Ag2GeS4 (monoclinic): density 4.159 g/cm³ (calculated from X-ray cell).", "Measured on Rb2Ag2GeS4 (monoclinic): density 4.159 g/cm³ (X-ray density).", "Measured: volume 26.06 Å³/atom (296 K, diffraction).", "Measured: volume 26.06 Å³/atom (diffraction)."], "structure": {"cell": {"a": 7.435, "b": 21.874, "c": 6.32, "beta": 115.92}, "sites": [["Rb", "4e", 0, 0.0605, 0.25], ["Rb", "4e", 0, 0.8093, 0.25], ["Ag", "4e", 0, 0.314, 0.25], ["Ag", "4e", 0, 0.4633, 0.25], ["Ge", "4e", 0, 0.6235, 0.25], ["S", "8f", 0.2027, 0.3179, 0.6608], ["S", "8f", 0.2057, 0.4346, 0.0488]], "relaxed_in": "r²SCAN+rVV10", "before_relaxation": {"source": "a measured one from the Crystallography Open Database", "space_group": "C2/c", "cell": {"a": 7.477, "b": 22.112, "c": 6.296, "beta": 115.66}, "sites": [["Rb", "4e", 0, 0.0612, 0.25], ["Rb", "4e", 0, 0.8087, 0.25], ["Ag", "4e", 0, 0.3144, 0.25], ["Ag", "4e", 0, 0.4683, 0.25], ["Ge", "4e", 0, 0.624, 0.25], ["S", "8f", 0.2007, 0.3186, 0.6605], ["S", "8f", 0.2035, 0.433, 0.0492]]}}, "notes_on_the_results": {"notes": ["Through its 2 S, Ag1 shares corners with 2 Ge. Through its 4 S, Ag2 shares edges with 2 Ag and 1 Ge, and corners with 2 Ge. Through its 4 S, Ge shares an edge with 1 Ag, and corners with 4 Ag. That count leaves out Rb.", "Another structure of this formula, one from our own calculations in space group Fddd, lies 4 meV per atom below the crystal, which counts as a tie, and has nearly the same volume.", "No moments survive from a start with parallel spins.", "The band gap is indirect, from a point near k = (0.48, 1, −0.12) to Γ. The least direct gap lies at Γ. Here k is in the reciprocal axes of the conventional cell."]}, "run_times": {"relaxation_and_ground_state": ["r²SCAN+rVV10 single point, 2 runs (18 atoms): 9 s (24 k-points, spin-polarised) and 9 s (90 k-points) on 16 vCPUs (AMD EPYC).", "r²SCAN+rVV10 relaxation (18 atoms, 24 k-points, 7 steps): 15 s on 16 vCPUs (AMD EPYC).", "r²SCAN+rVV10 single point with band energies, 3 runs (18 atoms, 24 k-points): from 8 s (bands at 16 k-points) to 14 s (bands at 61 k-points) on 16 vCPUs (AMD EPYC), summing to 31 s.", "Together these used 17 vCPU-minutes."]}}